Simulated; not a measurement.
{"formula": "RbBaScSi3O9", "space_group": "P2_1/c", "property": "point defect", "of": {"defect": "K on Ba's site"}, "method": {"name": "HSE06 supercell at one k-point, with the atoms held where r²SCAN left them after a search in PBEsol, and corrected for its size", "program": "VASP 6.6.1, with our DFT code for the band gap and the permittivities, and pydefect 0.10.1 for the correction", "known_error": "Only two deep acceptors' levels were checked, which were 0.06 and 0.13 eV deeper than measured; it binds localised holes less deeply than our study in r²SCAN, by up to 2 eV in the widest gaps."}, "notes": ["Charges from +1 to −1 were calculated, in a supercell of 120 atoms whose images lie 12.4 Å apart. There, at one mean-value k-point, away from Γ, VASP relaxed ten defect structures with PBEsol, and then, with r²SCAN, the best at each charge that the defect held. A relaxation stops, often at its first step in the second functional, once it is predicted to gain under 4 meV more in the first or 8 meV in the second, and that gain is counted. One that runs out of steps may have up to 50 meV left. The size correction (after Kumagai and Oba) uses a static permittivity of 8.5 to 10.1 by axis.", "Only the nearest neighbours are listed, so longer bonds may be left out.", "The remaining notes are on the crystal's structure and ground state.", "The gap in r²SCAN is typically 20 to 30% too narrow, by our tests."], "caution": "Some of these results are doubtful; see the notes after them.", "values": {"host_band_gap_eV": 6.5, "stable_charges": [0, -1], "further_charges_may_be_stable": true, "transition_levels": [{"charges": "0/-1", "above_valence_band_eV": 0.63, "below_conduction_band_eV": 5.87}]}, "structure": {"cell": {"a": 6.97, "b": 10.226, "c": 13.758, "beta": 120.36}, "sites": [["Rb", "4e", 0.1648, 0.0537, 0.4207], ["Ba", "4e", 0.1711, 0.0588, 0.9122], ["Sc", "4e", 0.4777, 0.5039, 0.7343], ["Si", "4e", 0.1155, 0.2482, 0.6229], ["Si", "4e", 0.2503, 0.7465, 0.816], ["Si", "4e", 0.3698, 0.7357, 0.058], ["O", "4e", 0.0092, 0.2478, 0.2067], ["O", "4e", 0.0998, 0.7149, 0.0048], ["O", "4e", 0.1939, 0.1072, 0.1107], ["O", "4e", 0.2408, 0.6297, 0.7364], ["O", "4e", 0.2793, 0.1275, 0.6536], ["O", "4e", 0.3014, 0.6069, 0.295], ["O", "4e", 0.4097, 0.706, 0.9498], ["O", "4e", 0.44, 0.6132, 0.5899], ["O", "4e", 0.4945, 0.1252, 0.352]], "relaxed_in": "r²SCAN", "starting_structure": "a measured one from the Crystallography Open Database"}, "ground_state": {"method": "r²SCAN", "program": "our DFT code", "energy_above_hull_meV_per_atom": 0, "magnetic_order": "none"}, "notes_on_the_results": {"notes": ["VASP then ran HSE06 on two of the defect's structures and on the perfect cell, with the atoms held. Those are the states that were stable in r²SCAN or might become so, and the hybrid hasn't tested any other charge. The valence-band top is the perfect cell's highest level, moved by r²SCAN's step from its k-point to the true top, and the gap of 6.5 eV is HSE06's by our DFT code.", "As the Fermi level rises through the gap, the defect's charge goes from 0 to −1. (0/−1) lies 0.63 eV above the valence-band top and 5.87 eV below the conduction-band bottom. No positive state was found to be stable in the gap (but no starting structure put a second hole into the first one's distortion).", "Counting from the valence-band top, the study from r²SCAN's energies, in the same gap, has (0/−1) at 1.48 eV. That study's energy at a charge of 0 isn't plain r²SCAN's, whose self-interaction tends to spread a carrier. The trapped hole's energy is taken from its orbital, as calculated in the same structure without that carrier.", "At a charge of −1, it has 6 O at 2.68 to 3.11 Å, where Ba had 7 O at 2.65 to 3.16 Å (of which 1 O is now 3.38 Å away). At a charge of 0, with one unpaired electron and 69% of the atoms' spin on one O, it has 7 O at 2.71 to 3.30 Å, where Ba had 7 O at 2.65 to 3.16 Å.", "With self-interaction taken out, the study in r²SCAN traps a hole 1.48 eV from the valence-band top, at a charge of 0. Methods can differ by half an eV or more on such a carrier, even on one structure.", "HSE06 often makes so wide a gap too narrow, by a few tenths of an eV or, in the widest, by over 2 eV, so levels may lie further from one edge or both than is given, and one just inside the true gap may be missed."]}, "run_times": {"this_property": ["Our DFT code, r²SCAN single point (60 atoms, 12 k-points): 15 s on 16 vCPUs (Intel Xeon).", "Our DFT code, HSE06 single point with band energies (60 atoms, 8 k-points, bands at 1 k-point): 5.2 min on 32 vCPUs (Intel Xeon).", "Our DFT code, r²SCAN single point with band energies (60 atoms, 36 k-points, bands at 4 k-points): 16 s on 16 vCPUs (AMD EPYC).", "Our DFT code, r²SCAN DFPT Γ-point phonons, permittivity and Born charges with their ground state (60 atoms, 12 k-points, further k-points of its own for the field's response): 4.9 min on 16 vCPUs (Intel Xeon).", "pydefect, finite-size charge corrections, 20 runs: 2 to 4 s each on 4 vCPUs, summing to 44 s.", "Its runs, timed or not, include those on the perfect crystal, and the semilocal search for the defect's structures."]}}